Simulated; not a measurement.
{"material": "amorphous Al₂Hf₂O₇ on monolayer MoTe₂", "family": "amorphous insulators on monolayer channels", "design": {"channel": "MoTe2", "host": "Al", "guest": "Hf", "share": 0.5, "nitrogen": 0}, "what": "one periodic stack of amorphous Al₂Hf₂O₇ and monolayer MoTe₂, with two interfaces", "formula": "Al28Hf28Mo12H8O102Te24", "method": "A stack is periodic, with one perfect trigonal prismatic sheet of 12 formula units between the two faces of a film of the insulator. The film was melted and quenched alone by the learned potential PET-MAD, with every mass set to 25 u, and four hydrogens on each face, which extra anions balance (two H₂O in an oxide). Restraints kept it within 21 Å, the anions apart, and each hydrogen on an anion near its face. That potential, with D3's dispersion, laid the sheet on the film and set the stack's height. Then r²SCAN+rVV10 relaxed its atoms for up to about eight steps at Γ, and r²SCAN at one other k-point lined up the sheet and the film's middle by the potentials at their atoms. The insulator's edges are medians over 6 cells of the glass alone, which PET-MAD quenched and r²SCAN relaxed. They are from PBE0 with 1/ε∞ of exact exchange, in one snapshot of PET-MAD's zero-point and 300 K vibrations. The sheet is cut from the 2H crystal, as r²SCAN+rVV10 relaxes that. Its edges are the free sheet's in HSE06, each moved as spin–orbit coupling moves r²SCAN's. The code is our DFT code, but for the crystal, the spin–orbit shifts and the glass's ε∞, which are VASP's.", "check_against_measurements": {"summary": "This method failed its check, against 20 barriers for holes by photoemission on MoS₂ and WS₂ of one or more layers. A change of insulator was 1.31 eV off (root mean square), where 0.5 was allowed and predicting no change gives 1.28. The values were 1.0 eV off, and the worst, one each of TiO₂ and ZnO, 2.5 eV. Three changes of channel on silica were 0.95 eV off, against 0.57. Six conduction edges by internal photoemission were from 0.4 eV too low to 1.4 eV too high. These figures are from before hydrogen was tethered to the anions in the melt. The channel's gap, which the barrier for electrons subtracts, is unchecked, as are the density, the permittivity and the bonds.", "properties": {}}, "caveats": ["The barriers rest on the dipoles of the film's faces, which the potential and the assumed amount of hydrogen set, and the standard errors leave that out. The potential feels no long-range field, and nothing keeps a film unpolarised. So a stack's barriers are for the film's middle, between faces whose own can differ by 2 eV. An insulator that is grown on a sheet may meet it quite differently, and its screening of the sheet's gap isn't included.", "A stack has a gap if r²SCAN gives it over 0.3 eV at its one k-point. The others are averaged in, and the mean is unsound if they are the majority.", "By our own rule, a cell is partly crystallised if its cations' strongest Bragg peak is over half a perfect crystal's. Glassy ones have 0.15 to 0.4 of it, and some lie between.", "The hybrid's gaps of these glasses can miss those of real films by about 2 eV either way. Silica's is 9.9 eV against a measured 8.9 (Afanas'ev and Stesmans, 2000).", "The quick quench leaves defects in some films, such as molecules of water, or silicon with under four anions."], "this_stack": {"electron_barrier_ev": 2.237, "hole_barrier_ev": 3.032, "r2scan_gap_at_one_k_point_ev": 1.517}, "mean_of_all_stacks": {"electron_barrier_ev": 1.76, "hole_barrier_ev": 3.509, "percent_with_a_gap": 100.0}, "partly_crystallised": false, "strongest_bragg_peak_of_the_cations": 0.218, "closest_pair_across_without_hydrogen": {"atoms": "Te–O", "angstrom": 3.05}, "hydrogens_on_no_anion": 0, "oxygens_with_two_or_more_hydrogens": 0, "quench_ps": 14.1, "structure_from_learned_potential": {"lattice_angstrom": [[12.271, 0.0, 0.0], [-6.135, 10.627, 0.0], [0.0, 0.0, 25.423]], "sites_fractional": [["Mo", 0.191, 0.6595, 0.067], ["Te", 0.8568, 0.3264, 0.9957], ["Te", 0.8574, 0.3251, 0.1368], ["Mo", 0.3578, 0.9915, 0.0664], ["Te", 0.0245, 0.6589, 0.9964], ["Te", 0.0241, 0.6591, 0.1378], ["Mo", 0.1913, 0.1605, 0.0654], ["Te", 0.8578, 0.8249, 0.9954], ["Te", 0.8568, 0.8259, 0.1369], ["Mo", 0.3572, 0.4927, 0.066], ["Te", 0.0235, 0.1595, 0.995], ["Te", 0.0252, 0.1593, 0.1354], ["Mo", 0.525, 0.8253, 0.0675], ["Te", 0.1905, 0.4936, 0.9955], ["Te", 0.1907, 0.4919, 0.137], ["Mo", 0.524, 0.3257, 0.066], ["Te", 0.1904, 0.9923, 0.9966], ["Te", 0.1914, 0.9936, 0.1365], ["Mo", 0.6908, 0.6592, 0.0663], ["Te", 0.3582, 0.3266, 0.9951], ["Te", 0.3566, 0.3258, 0.136], ["Mo", 0.8575, 0.9924, 0.0657], ["Te", 0.5243, 0.6598, 0.9958], ["Te", 0.5237, 0.6575, 0.1375], ["Mo", 0.6906, 0.1591, 0.0661], ["Te", 0.36, 0.8246, 0.997], ["Te", 0.358, 0.8259, 0.1378], ["Mo", 0.858, 0.4932, 0.0668], ["Te", 0.5235, 0.1581, 0.9955], ["Te", 0.5238, 0.1585, 0.1364], ["Mo", 0.0237, 0.8251, 0.0667], ["Te", 0.6916, 0.4926, 0.9959], ["Te", 0.6905, 0.4927, 0.1368], ["Mo", 0.0241, 0.3263, 0.0658], ["Te", 0.6893, 0.9914, 0.996], ["Te", 0.6923, 0.9936, 0.1367], ["O", 0.2118, 0.9353, 0.7965], ["O", 0.4538, 0.7579, 0.3126], ["Al", 0.765, 0.3412, 0.6546], ["O", 0.0615, 0.9922, 0.7463], ["O", 0.2348, 0.4031, 0.8096], ["O", 0.771, 0.2383, 0.3424], ["Al", 0.8273, 0.8143, 0.4652], ["Al", 0.3654, 0.1313, 0.5346], ["Al", 0.9933, 0.0667, 0.7113], ["O", 0.1067, 0.9438, 0.3511], ["Al", 0.5758, 0.8119, 0.4267], ["Hf", 0.9706, 0.5336, 0.7821], ["O", 0.7816, 0.6718, 0.4298], ["O", 0.7594, 0.6617, 0.6134], ["O", 0.5305, 0.5662, 0.3047], ["Al", 0.4546, 0.0082, 0.4005], ["Al", 0.9945, 0.1152, 0.4327], ["O", 0.4628, 0.2814, 0.4987], ["O", 0.2234, 0.8292, 0.9017], ["O", 0.1828, 0.8972, 0.6953], ["Al", 0.2927, 0.5606, 0.5992], ["Hf", 0.5263, 0.3969, 0.3067], ["Al", 0.3703, 0.9149, 0.5768], ["O", 0.6726, 0.1001, 0.7777], ["O", 0.0294, 0.7103, 0.5914], ["O", 0.2717, 0.7461, 0.749], ["O", 0.4052, 0.0351, 0.7273], ["Al", 0.3182, 0.8737, 0.7026], ["O", 0.0021, 0.7529, 0.2676], ["O", 0.9027, 0.9444, 0.423], ["O", 0.0182, 0.1962, 0.7516], ["O", 0.8317, 0.9811, 0.7377], ["O", 0.9465, 0.4537, 0.4021], ["O", 0.5186, 0.3374, 0.2346], ["O", 0.1325, 0.5821, 0.8259], ["Hf", 0.6486, 0.1142, 0.5616], ["O", 0.4457, 0.7133, 0.4785], ["Hf", 0.8919, 0.5767, 0.4316], ["O", 0.8907, 0.2861, 0.6688], ["O", 0.1538, 0.5279, 0.6312], ["O", 0.0568, 0.9747, 0.5924], ["Hf", 0.8399, 0.1167, 0.7925], ["Hf", 0.1882, 0.4552, 0.4843], ["Hf", 0.34, 0.3354, 0.6558], ["Al", 0.7597, 0.8157, 0.725], ["Hf", 0.5673, 0.7494, 0.5382], ["O", 0.4685, 0.0706, 0.5423], ["O", 0.2506, 0.8139, 0.5288], ["O", 0.0751, 0.4782, 0.7342], ["O", 0.3638, 0.7108, 0.844], ["Al", 0.0224, 0.4411, 0.6695], ["O", 0.5153, 0.0126, 0.334], ["O", 0.503, 0.4561, 0.7977], ["O", 0.8345, 0.8188, 0.3289], ["O", 0.779, 0.4474, 0.786], ["Al", 0.5744, 0.9082, 0.3189], ["O", 0.6896, 0.8271, 0.475], ["O", 0.0302, 0.7101, 0.8114], ["O", 0.0266, 0.3756, 0.5255], ["Hf", 0.3168, 0.7696, 0.4647], ["Hf", 0.5299, 0.2797, 0.4224], ["O", 0.9927, 0.1577, 0.8493], ["O", 0.9245, 0.4808, 0.6261], ["O", 0.5551, 0.5826, 0.5306], ["Hf", 0.2589, 0.3184, 0.3895], ["O", 0.9077, 0.8465, 0.5245], ["Al", 0.3513, 0.3631, 0.7721], ["Hf", 0.6159, 0.3941, 0.7393], ["O", 0.8404, 0.133, 0.5714], ["Al", 0.7276, 0.2742, 0.7813], ["O", 0.9409, 0.0753, 0.647], ["Hf", 0.2634, 0.0801, 0.743], ["Hf", 0.6905, 0.654, 0.359], ["O", 0.2028, 0.1437, 0.6756], ["O", 0.5477, 0.2576, 0.338], ["O", 0.6698, 0.7568, 0.7844], ["O", 0.2892, 0.415, 0.591], ["O", 0.8981, 0.4763, 0.2655], ["Al", 0.0411, 0.2184, 0.3078], ["O", 0.154, 0.1451, 0.4218], ["O", 0.6877, 0.9798, 0.2688], ["Hf", 0.5292, 0.8316, 0.7943], ["O", 0.6787, 0.2575, 0.6012], ["O", 0.8747, 0.7707, 0.7093], ["O", 0.6817, 0.2732, 0.7138], ["Hf", 0.0508, 0.5636, 0.5631], ["O", 0.0543, 0.8139, 0.4585], ["Al", 0.4406, 0.6232, 0.3369], ["Al", 0.9923, 0.6129, 0.2997], ["O", 0.9815, 0.1112, 0.5073], ["O", 0.4415, 0.9324, 0.8173], ["Hf", 0.0918, 0.8617, 0.5361], ["Al", 0.614, 0.1704, 0.3152], ["Al", 0.2061, 0.0655, 0.618], ["O", 0.675, 0.0476, 0.6416], ["O", 0.4199, 0.284, 0.7208], ["O", 0.2887, 0.8812, 0.4145], ["O", 0.9286, 0.1737, 0.2528], ["O", 0.5049, 0.4549, 0.6224], ["Hf", 0.9037, 0.9864, 0.5685], ["Hf", 0.557, 0.8606, 0.6457], ["O", 0.7162, 0.8731, 0.5828], ["O", 0.198, 0.5964, 0.4368], ["O", 0.3066, 0.4199, 0.7135], ["O", 0.5658, 0.2311, 0.7982], ["Al", 0.8395, 0.1389, 0.6408], ["O", 0.7391, 0.4696, 0.6735], ["Hf", 0.4285, 0.4091, 0.5402], ["O", 0.3156, 0.4012, 0.4808], ["Hf", 0.1245, 0.4975, 0.365], ["O", 0.1192, 0.3493, 0.4189], ["Hf", 0.236, 0.7932, 0.8274], ["O", 0.6762, 0.2063, 0.2512], ["O", 0.3263, 0.2132, 0.586], ["O", 0.2952, 0.5026, 0.3577], ["O", 0.5187, 0.9018, 0.5637], ["Al", 0.5543, 0.6028, 0.7678], ["Hf", 0.244, 0.5592, 0.7746], ["O", 0.4936, 0.8987, 0.4303], ["O", 0.4357, 0.6431, 0.7658], ["Hf", 0.0407, 0.8152, 0.7479], ["Al", 0.1226, 0.2419, 0.8051], ["Al", 0.9795, 0.8137, 0.3294], ["O", 0.7084, 0.9543, 0.8373], ["O", 0.4516, 0.6767, 0.6078], ["O", 0.6956, 0.5092, 0.3326], ["Al", 0.8358, 0.9511, 0.3621], ["O", 0.7618, 0.2216, 0.5024], ["O", 0.5996, 0.1575, 0.4209], ["O", 0.2431, 0.2048, 0.7928], ["O", 0.1315, 0.6244, 0.3187], ["O", 0.9416, 0.6649, 0.3569], ["O", 0.3784, 0.1076, 0.4106], ["Hf", 0.8832, 0.6373, 0.649], ["O", 0.6424, 0.7597, 0.675], ["Al", 0.9089, 0.2142, 0.5109], ["O", 0.9844, 0.6346, 0.7161], ["O", 0.1976, 0.2608, 0.3181], ["O", 0.6783, 0.9099, 0.3705], ["O", 0.6117, 0.5562, 0.7141], ["O", 0.7256, 0.4072, 0.4348], ["O", 0.5495, 0.6716, 0.392], ["O", 0.3782, 0.8574, 0.6421], ["O", 0.8776, 0.3, 0.8003], ["O", 0.9636, 0.5717, 0.5007], ["O", 0.2226, 0.0299, 0.5012], ["O", 0.4445, 0.3687, 0.3838], ["O", 0.2666, 0.9764, 0.5929], ["O", 0.8922, 0.1856, 0.4393], ["O", 0.9527, 0.1039, 0.3537], ["O", 0.0279, 0.3552, 0.3131], ["O", 0.2331, 0.5952, 0.5402], ["Al", 0.6198, 0.6089, 0.6474], ["O", 0.5288, 0.8795, 0.7228], ["Hf", 0.7923, 0.273, 0.4226], ["Hf", 0.1875, 0.9801, 0.4204], ["Al", 0.5136, 0.0729, 0.7793], ["Hf", 0.8579, 0.3039, 0.2723], ["H", 0.8559, 0.0879, 0.2535], ["H", 0.5545, 0.2841, 0.2278], ["H", 0.0624, 0.8033, 0.2412], ["H", 0.6687, 0.029, 0.2447], ["H", 0.354, 0.6646, 0.876], ["H", 0.7405, 0.8982, 0.8447], ["H", 0.9939, 0.1581, 0.8873], ["H", 0.2206, 0.9037, 0.9111]]}, "structure_after_r2scan": {"lattice_angstrom": [[12.271, 0.0, 0.0], [-6.135, 10.627, 0.0], [0.0, 0.0, 25.423]], "sites_fractional": [["Mo", 0.222, 0.6844, 0.0632], ["Te", 0.8866, 0.3504, 0.9928], ["Te", 0.8859, 0.3468, 0.1354], ["Mo", 0.3875, 0.0139, 0.0622], ["Te", 0.0509, 0.6797, 0.9935], ["Te", 0.0548, 0.6836, 0.134], ["Mo", 0.2228, 0.1862, 0.0624], ["Te", 0.8868, 0.8492, 0.9919], ["Te", 0.8871, 0.8498, 0.1346], ["Mo", 0.387, 0.5154, 0.0628], ["Te", 0.0534, 0.184, 0.9929], ["Te", 0.0564, 0.1835, 0.1333], ["Mo", 0.5533, 0.8486, 0.0635], ["Te", 0.2201, 0.5169, 0.9924], ["Te", 0.2212, 0.5167, 0.1339], ["Mo", 0.5524, 0.3499, 0.063], ["Te", 0.2199, 0.017, 0.9934], ["Te", 0.2216, 0.0172, 0.1329], ["Mo", 0.7217, 0.684, 0.0634], ["Te", 0.3884, 0.3512, 0.9911], ["Te", 0.3871, 0.3503, 0.1342], ["Mo", 0.888, 0.0154, 0.0632], ["Te", 0.5544, 0.6831, 0.9925], ["Te", 0.5535, 0.6818, 0.1342], ["Mo", 0.7209, 0.1836, 0.0632], ["Te", 0.3891, 0.8484, 0.9918], ["Te", 0.3878, 0.85, 0.1345], ["Mo", 0.8858, 0.5141, 0.065], ["Te", 0.5541, 0.1831, 0.9919], ["Te", 0.5516, 0.1813, 0.1325], ["Mo", 0.0518, 0.8488, 0.0632], ["Te", 0.7218, 0.5165, 0.9931], ["Te", 0.7187, 0.516, 0.1347], ["Mo", 0.0528, 0.3501, 0.0635], ["Te", 0.7205, 0.016, 0.9928], ["Te", 0.7208, 0.0163, 0.1331], ["O", 0.2057, 0.9267, 0.7968], ["O", 0.4432, 0.748, 0.3156], ["Al", 0.7558, 0.3385, 0.6533], ["O", 0.0544, 0.9848, 0.7488], ["O", 0.2305, 0.3992, 0.8101], ["O", 0.7619, 0.2257, 0.3426], ["Al", 0.8272, 0.8118, 0.4661], ["Al", 0.3576, 0.1258, 0.5372], ["Al", 0.9927, 0.0645, 0.7118], ["O", 0.1018, 0.9376, 0.3512], ["Al", 0.5675, 0.8027, 0.4287], ["Hf", 0.9681, 0.525, 0.7826], ["O", 0.7753, 0.6669, 0.4312], ["O", 0.7504, 0.6576, 0.6149], ["O", 0.5249, 0.5589, 0.3064], ["Al", 0.4436, 0.9979, 0.402], ["Al", 0.9889, 0.1149, 0.4325], ["O", 0.4536, 0.274, 0.5003], ["O", 0.2204, 0.8336, 0.9005], ["O", 0.174, 0.8903, 0.6961], ["Al", 0.2872, 0.5576, 0.5981], ["Hf", 0.5302, 0.3939, 0.3068], ["Al", 0.3609, 0.9077, 0.5778], ["O", 0.6713, 0.1004, 0.7768], ["O", 0.0195, 0.7129, 0.5919], ["O", 0.268, 0.7396, 0.7478], ["O", 0.3976, 0.0319, 0.7267], ["Al", 0.3106, 0.8692, 0.7032], ["O", 0.9913, 0.7423, 0.269], ["O", 0.8969, 0.9426, 0.4242], ["O", 0.0165, 0.1933, 0.7525], ["O", 0.8293, 0.979, 0.7386], ["O", 0.9374, 0.4441, 0.4024], ["O", 0.5441, 0.3447, 0.2353], ["O", 0.1413, 0.5759, 0.8225], ["Hf", 0.6395, 0.109, 0.5623], ["O", 0.4415, 0.7077, 0.4812], ["Hf", 0.8788, 0.5648, 0.4308], ["O", 0.8824, 0.287, 0.6661], ["O", 0.1503, 0.5334, 0.6298], ["O", 0.0515, 0.9772, 0.5933], ["Hf", 0.837, 0.1144, 0.7924], ["Hf", 0.1777, 0.4451, 0.4839], ["Hf", 0.3307, 0.3323, 0.6576], ["Al", 0.7553, 0.813, 0.7266], ["Hf", 0.5648, 0.7436, 0.5395], ["O", 0.4582, 0.0618, 0.5425], ["O", 0.2328, 0.7976, 0.5329], ["O", 0.0669, 0.4712, 0.7303], ["O", 0.377, 0.733, 0.8547], ["Al", 0.0143, 0.4419, 0.6653], ["O", 0.5066, 0.004, 0.3353], ["O", 0.4981, 0.4513, 0.7998], ["O", 0.829, 0.8124, 0.3309], ["O", 0.7751, 0.445, 0.7855], ["Al", 0.5645, 0.8982, 0.321], ["O", 0.685, 0.8194, 0.4759], ["O", 0.0302, 0.6998, 0.8128], ["O", 0.0184, 0.3706, 0.5252], ["Hf", 0.3088, 0.7589, 0.4676], ["Hf", 0.519, 0.27, 0.4232], ["O", 0.9854, 0.1556, 0.8503], ["O", 0.9192, 0.4834, 0.6231], ["O", 0.5478, 0.5747, 0.5328], ["Hf", 0.2508, 0.3094, 0.3861], ["O", 0.898, 0.8445, 0.5276], ["Al", 0.3463, 0.3591, 0.7742], ["Hf", 0.6097, 0.3901, 0.74], ["O", 0.8327, 0.1294, 0.5722], ["Al", 0.724, 0.2727, 0.7807], ["O", 0.935, 0.0748, 0.6483], ["Hf", 0.2548, 0.0732, 0.7461], ["Hf", 0.6819, 0.6507, 0.3614], ["O", 0.1906, 0.138, 0.6783], ["O", 0.5456, 0.253, 0.3394], ["O", 0.6676, 0.7545, 0.7863], ["O", 0.2804, 0.4101, 0.5939], ["O", 0.8892, 0.467, 0.2678], ["Al", 0.0305, 0.209, 0.3061], ["O", 0.1471, 0.1391, 0.4217], ["O", 0.6796, 0.9649, 0.2714], ["Hf", 0.5264, 0.8298, 0.7969], ["O", 0.6675, 0.2536, 0.6005], ["O", 0.8694, 0.7664, 0.7104], ["O", 0.6748, 0.2696, 0.7131], ["Hf", 0.0535, 0.5767, 0.5619], ["O", 0.0406, 0.8186, 0.46], ["Al", 0.4311, 0.6126, 0.3381], ["Al", 0.9846, 0.6049, 0.3005], ["O", 0.975, 0.1095, 0.5077], ["O", 0.4381, 0.932, 0.8148], ["Hf", 0.0821, 0.8634, 0.5373], ["Al", 0.6056, 0.1608, 0.3151], ["Al", 0.1992, 0.0618, 0.6207], ["O", 0.6674, 0.045, 0.6424], ["O", 0.4111, 0.2822, 0.7223], ["O", 0.2792, 0.8741, 0.4203], ["O", 0.9197, 0.1646, 0.2513], ["O", 0.4964, 0.4506, 0.6259], ["Hf", 0.8968, 0.9869, 0.5697], ["Hf", 0.5519, 0.8574, 0.6467], ["O", 0.709, 0.8722, 0.5851], ["O", 0.1946, 0.5892, 0.4358], ["O", 0.3002, 0.4223, 0.7155], ["O", 0.5611, 0.2279, 0.7974], ["Al", 0.8321, 0.1366, 0.6416], ["O", 0.7322, 0.4667, 0.6735], ["Hf", 0.4206, 0.4019, 0.542], ["O", 0.308, 0.396, 0.4844], ["Hf", 0.1137, 0.4877, 0.3649], ["O", 0.1112, 0.337, 0.419], ["Hf", 0.238, 0.7855, 0.8286], ["O", 0.6678, 0.2029, 0.2515], ["O", 0.3203, 0.2096, 0.5893], ["O", 0.2843, 0.4901, 0.3568], ["O", 0.5098, 0.8955, 0.5643], ["Al", 0.5513, 0.5998, 0.7718], ["Hf", 0.2385, 0.5476, 0.7666], ["O", 0.483, 0.8871, 0.4304], ["O", 0.4313, 0.6393, 0.7729], ["Hf", 0.0358, 0.8071, 0.7502], ["Al", 0.1175, 0.2385, 0.8073], ["Al", 0.9737, 0.8069, 0.3304], ["O", 0.7067, 0.9556, 0.8378], ["O", 0.4458, 0.6719, 0.609], ["O", 0.694, 0.5078, 0.3377], ["Al", 0.8293, 0.9451, 0.363], ["O", 0.7513, 0.2127, 0.5027], ["O", 0.588, 0.147, 0.4226], ["O", 0.2374, 0.2001, 0.7953], ["O", 0.1239, 0.6156, 0.3192], ["O", 0.9403, 0.6601, 0.3588], ["O", 0.369, 0.0997, 0.4092], ["Hf", 0.8759, 0.6358, 0.6499], ["O", 0.6365, 0.756, 0.6771], ["Al", 0.8999, 0.2099, 0.5113], ["O", 0.977, 0.6275, 0.7174], ["O", 0.1866, 0.2492, 0.3159], ["O", 0.6703, 0.8991, 0.372], ["O", 0.6067, 0.5539, 0.7168], ["O", 0.7153, 0.3967, 0.4358], ["O", 0.5366, 0.6603, 0.3944], ["O", 0.3721, 0.8541, 0.6431], ["O", 0.8758, 0.3016, 0.7993], ["O", 0.9633, 0.574, 0.4987], ["O", 0.2169, 0.0283, 0.5023], ["O", 0.4352, 0.3582, 0.3831], ["O", 0.2605, 0.9748, 0.5938], ["O", 0.8829, 0.18, 0.4394], ["O", 0.9444, 0.0982, 0.3537], ["O", 0.0183, 0.3456, 0.3133], ["O", 0.2305, 0.5903, 0.5382], ["Al", 0.6122, 0.6048, 0.6501], ["O", 0.5261, 0.8747, 0.7243], ["Hf", 0.7807, 0.2627, 0.422], ["Hf", 0.1782, 0.9768, 0.4212], ["Al", 0.5111, 0.0708, 0.7768], ["Hf", 0.8488, 0.2945, 0.2714], ["H", 0.8459, 0.0797, 0.2526], ["H", 0.5865, 0.2956, 0.2312], ["H", 0.0345, 0.7832, 0.2372], ["H", 0.6519, 0.9752, 0.2373], ["H", 0.3474, 0.6504, 0.8695], ["H", 0.7392, 0.9013, 0.8482], ["H", 0.9859, 0.1583, 0.8884], ["H", 0.1979, 0.8976, 0.906]]}, "definitions": "The barrier for holes is the channel's valence edge less the insulator's, and that for electrons is the insulator's conduction edge less the channel's. By our own rule, the glass's valence edge passes over one filled level for every 20 anions, which in oxides usually puts it 0.2 to 0.7 eV under the highest, and with nitrogen can put it further. Its conduction edge passes over up to as many empty levels that are spread over fewer than ten atoms.", "run_times": ["r²SCAN and HSE06 on the channel in our DFT code, 2 runs (3 to 12 atoms): 17 to 235 s each on 16 vCPUs (AMD EPYC, Intel Xeon).", "melt, quench and vibrations of the glass with PET-MAD, 6 runs (110 atoms): 1,183 to 3,055 s each on 4 vCPUs (AMD EPYC, Intel Xeon).", "r²SCAN relaxation of the glass in our DFT code, 6 runs (110 atoms): 103 to 421 s each on 16 vCPUs (AMD EPYC, Intel Xeon).", "levels of the glass in our DFT code, once with HSE06 and twice with dielectric-dependent PBE0, 6 runs (110 atoms): 289 to 497 s each on 16 vCPUs (AMD EPYC).", "melt and quench of the film with PET-MAD, 16 runs (166 atoms): 999 to 2,696 s each on 4 vCPUs (AMD EPYC, Intel Xeon).", "relaxation of the sheet on the film with PET-MAD and D3, 16 runs (202 atoms): 389 to 1,817 s each on 4 vCPUs (AMD EPYC, Intel Xeon).", "r²SCAN+rVV10 relaxation of the stack in our DFT code, 16 runs (202 atoms): 135 to 577 s each on 16 vCPUs (AMD EPYC, Intel Xeon)."]}